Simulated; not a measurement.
{"formula": "YSc2Al2", "space_group": "Cmcm", "property": "plasma frequency and Fermi velocity", "method": {"name": "r²SCAN", "program": "The DFT code and BoltzTraP2 26.3.1", "known_error": "In our tests on 28 metals, its plasma frequencies missed the measured ones by 13% in the median and were mostly too high, most of all in the magnets Fe and FeSn, at 1.7 and 2.6 times the measured."}, "notes": ["BoltzTraP2 interpolated the bands from 440 irreducible k-points. The sums over the Fermi surface are at 300 K, without spin–orbit coupling. The plasma frequency is Drude's, unscreened. All electrons are taken to have one mean free path λ, which isn't calculated. Correlations that make electrons heavier are left out."], "values": {"plasma_frequency_eV": 2.76, "rms_fermi_velocity_1e5_m_per_s": 3.23, "resistivity_times_mean_free_path_1e-16_ohm_m2": 22.1, "lowest_plasma_frequency_eV": 1.94, "highest_plasma_frequency_eV": 3.38, "resistivity_times_mean_free_path_along_best_axis_1e-16_ohm_m2": 14.2, "resistivity_times_mean_free_path_along_worst_axis_1e-16_ohm_m2": 46.8}, "structure": {"cell": {"a": 3.475, "b": 25.445, "c": 4.989}, "sites": [["Y", "4c", 0, 0.1455, 0.25], ["Sc", "4c", 0, 0.7635, 0.25], ["Sc", "4c", 0, 0.9505, 0.25], ["Al", "4c", 0, 0.3555, 0.25], ["Al", "4c", 0, 0.5439, 0.25]], "relaxed_in": "r²SCAN", "starting_structure": "a calculated one from the Alexandria database"}, "ground_state": {"method": "r²SCAN", "program": "dft", "energy_above_hull_meV_per_atom": 61, "magnetic_order": "none"}, "notes_on_the_results": {"notes": ["The plasma frequency is 3.38 eV along c, 2.78 along a and 1.94 along b, with a root mean square of 2.76. On their own k-mesh, these sums have 0.62 states per eV and atom at the Fermi level.", "The resistivity times λ is 14.2 × 10⁻¹⁶ Ω m² along c, 22.9 along a and 46.8 along b, with a harmonic mean of 22.1."]}, "run_times": {"this_property": ["r²SCAN single point with band energies, 5 runs (10 atoms, 336 k-points): from 9 s (bands at 96 k-points) to 13 s (bands at 320 k-points) on 16 vCPUs (AMD EPYC), summing to 56 s.", "BoltzTraP2, band interpolation and Boltzmann transport, 3 runs (10 atoms, 8 bands): from 3 s (96 irreducible k-points) to 5 s (440 irreducible k-points) on 4 vCPUs (AMD EPYC), summing to 12 s.", "Together these used 16 vCPU-minutes."]}}